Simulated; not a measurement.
{"formula": "MgCoSnO4", "space_group": "Imma", "property": "lattice thermal conductivity", "of": {"temperature_K": 300}, "method": {"name": "the phonons' Boltzmann equation with three-phonon, four-phonon and isotope scattering but none by spins, and wave-like tunnelling between branches, on forces from r²SCAN+U", "program": "The DFT code, phono3py 4.13 and FourPhonon 1.3, with our own scripts for the force constants", "known_error": "In our test of r²SCAN near 300 K on 44 crystals that are bonded in three dimensions, it lay typically 13% above single crystals' measured values and 50% above polycrystals', and one in ten was off by a factor of 2. None of those was a metal or a magnet, or held hydrogen."}, "notes": ["The conductivity is a mean over directions, for the perfect lattice as it is at 0 K, whether or not that survives to this temperature.", "The force constants were fitted to the forces in 50 randomly displaced supercells, with Born charges found by perturbation theory with PBEsol+U, on the crystal as relaxed in that, with a U of 3.32 eV on Co.", "The forces are those of the antiferromagnetic state that was calculated, at 0 K. Heat that the spins carry is left out, and so is their scattering of phonons. That scattering would lower the lattice's part, above all where the spins are disordered. In our test at 300 K, MnF₂, MnO and MnTe, and NiO and Fe₂O₃ with a U, came out at 0.7 to 1.4 times their measured conductivities, but Cr₂O₃ at 3.4 times.", "The strongest bonds set the cubic forces' share, which says little of a loosely held atom.", "The carriers' medians are weighted by the heat that each mode carries, and that of the free path needn't be the product of the other two. These medians follow whichever modes still carry the heat, so more scattering can raise them.", "Branches are counted from the lowest at each wavevector.", "The phonons' mesh has 630 wavevectors, and a listed mode's share of the heat is that of all its equivalent wavevectors together. The modes nearest Γ also stand for the longer waves that the mesh misses, so their shares, and those of the lowest frequencies, depend on the mesh.", "Tunnelling between branches is in the conductivity, and is left out of the shares of the heat and of the medians.", "The crystal is taken as perfectly ordered, and any mixing of its elements on one kind of site, as in a solid solution, would usually lower the conductivity, and greatly if their masses differ widely.", "An element's sites are numbered in the order in which the structure lists them.", "The heat capacity and the diffusivity too are the vibrations' alone.", "Wavevectors q are in the reciprocal axes of the conventional cell.", "The values leave out spin–orbit coupling.", "The remaining notes are on the crystal's structure and ground state.", "In our tests on oxides, the gap in r²SCAN with a U missed measured ones by 0.5 eV on average, and was about as often too wide as too narrow.", "r²SCAN+U can choose the wrong magnetic order, or give one to a crystal that really has none."], "structure": {"cell": {"a": 6.03, "b": 6.221, "c": 8.714}, "sites": [["Mg", "4e", 0, 0.25, 0.6369], ["Co", "4c", 0.25, 0.25, 0.25], ["Sn", "4a", 0, 0, 0], ["O", "8h", 0, 0.0151, 0.2335], ["O", "8i", 0.2327, 0.25, 0.0007]], "relaxed_in": "r²SCAN+U (U = 2.3 eV on Co)", "starting_structure": "a calculated one from the Alexandria database"}, "values": {"conductivity_W_per_m_K": 22, "conductivity_by_axis_W_per_m_K": {"a": 21, "b": 25, "c": 20}, "isotopically_pure_conductivity_W_per_m_K": 22, "conductivity_in_100_nm_grains_W_per_m_K": 9.1, "conductivity_by_axis_within_one_100_nm_grain_W_per_m_K": {"a": 8.2, "b": 11, "c": 7.8}, "frequency_below_which_heat_is_carried_in_100_nm_grains_cm-1": {"50%": 93, "90%": 262}, "percent_of_heat_by_the_lowest_three_branches_in_100_nm_grains": 70, "lattice_thermal_diffusivity_mm2_per_s": 8.1, "isochoric_heat_capacity_MJ_per_m3_K": 2.71, "heat_carriers": {"median_free_path_nm": 160, "median_speed_km_per_s": 3.7, "median_lifetime_ps": 43, "percent_of_heat_capacity_that_carries_half_the_heat": 0.49}, "frequency_below_which_heat_is_carried_cm-1": {"50%": 64, "90%": 144}, "percent_of_heat_by_frequency_cm-1": {"0 to 25": 6, "25 to 50": 29, "50 to 75": 25, "75 to 100": 19, "100 to 125": 9, "125 to 150": 3, "150 to 175": 2, "175 to 200": 1, "200 to 225": 1, "over 225": 5}, "percent_of_heat_by_branch": {"1": 25, "2": 39, "3": 22, "4": 2, "5": 1, "6": 2, "7 to 42": 8}, "modes_that_carry_the_most_heat": [{"branch": 2, "at": "q = (1/9, 0, 0)", "equivalent_wavevectors": 2, "frequency_cm-1": 23, "speed_km_per_s": 3.7, "lifetime_ps": 510, "percent_of_heat": 3.8}, {"branch": 2, "at": "q = (1/9, 1/7, 1/5)", "equivalent_wavevectors": 8, "frequency_cm-1": 49, "speed_km_per_s": 3.9, "lifetime_ps": 110, "percent_of_heat": 3.6}, {"branch": 3, "at": "q = (1/9, 0, 0)", "equivalent_wavevectors": 2, "frequency_cm-1": 40, "speed_km_per_s": 6.3, "lifetime_ps": 160, "percent_of_heat": 3.4}, {"branch": 3, "at": "q = (0, 1/7, 0)", "equivalent_wavevectors": 2, "frequency_cm-1": 56, "speed_km_per_s": 7.2, "lifetime_ps": 88, "percent_of_heat": 3.4}, {"branch": 1, "at": "q = (0, 0, 1/5)", "equivalent_wavevectors": 2, "frequency_cm-1": 28, "speed_km_per_s": 3.7, "lifetime_ps": 330, "percent_of_heat": 3.3}, {"branch": 2, "at": "q = (1/9, 1/7, 0)", "equivalent_wavevectors": 4, "frequency_cm-1": 38, "speed_km_per_s": 4.0, "lifetime_ps": 150, "percent_of_heat": 2.9}, {"branch": 2, "at": "q = (0, 0, 1/5)", "equivalent_wavevectors": 2, "frequency_cm-1": 31, "speed_km_per_s": 3.9, "lifetime_ps": 200, "percent_of_heat": 2.4}, {"branch": 3, "at": "q = (1/9, 1/7, 0)", "equivalent_wavevectors": 4, "frequency_cm-1": 64, "speed_km_per_s": 6.6, "lifetime_ps": 45, "percent_of_heat": 2.3}], "heat_capacity_weighted_anharmonic_linewidth_percent_of_frequency": 1.1, "cubic_forces_at_classical_thermal_displacements_percent_of_harmonic": 16, "four_phonon_percent_of_heat_carrying_phonons_scattering": 4, "tunnelling_percent_of_conductivity": 2}, "ground_state": {"method": "r²SCAN+U", "program": "dft", "energy_above_hull_meV_per_atom": 6, "magnetic_order": "antiferromagnetic"}, "notes_on_the_results": {"notes": ["The conductivity would be 4% higher without four-phonon scattering, and unchanged in the relaxation-time approximation.", "Our own correction for the longest sound waves, which phono3py's mesh samples poorly, gives 16% of the conductivity.", "The grains' walls are taken to scatter every phonon. The conductivity in grains includes 0.39 W/(m K) of tunnelling, which was calculated again with the walls' scattering added to the modes' widths. The values by axis within one grain include tunnelling.", "By the fitted force constants, the lowest optical mode at Γ is 119 cm⁻¹, with 69% of its kinetic energy on Sn and 23% on Co; and the lowest mode of the waves that double the cell, at q = (1/2, 0, 1/2), is 78 cm⁻¹, with 60% of its kinetic energy on Sn, 21% on O (11% on O1) and 14% on Co. A mode can be low because its atoms are heavy, so these shares needn't show which atom is held most loosely.", "A separate calculation of its harmonic spectrum, by frozen waves, found no imaginary mode at its own wavevectors."]}, "run_times": {"this_property": ["Drawing of randomly displaced supercells: 3 s on 4 vCPUs (AMD EPYC).", "r²SCAN+U single point, 54 runs (spin-polarised): from 46 s (84 atoms, 2×2×2 k-mesh) to 4.7 min (140 atoms, 12 k-points) on 16 vCPUs (AMD EPYC), summing to 1.7 h.", "PBEsol+U single point, 2 runs (28 atoms, 36 k-points, spin-polarised): 20 to 22 s each on 4 vCPUs (AMD EPYC).", "PBEsol+U single point (28 atoms, 120 k-points, spin-polarised): 14 s on 16 vCPUs (AMD EPYC).", "PBEsol+U search for the lowest filling of the orbitals (28 atoms, 8 k-points, spin-polarised, light settings): 1.9 min on 4 vCPUs (AMD EPYC).", "PBEsol+U relaxation (28 atoms, 36 k-points, spin-polarised, 5 steps): 20 s on 16 vCPUs (AMD EPYC).", "PBEsol+U single point with band energies, 2 runs (28 atoms, 120 k-points, spin-polarised): 13 s (bands at 4 k-points) and 33 s (bands at 72 k-points) on 16 vCPUs (AMD EPYC).", "PBEsol+U DFPT permittivity and Born charges with their ground state (28 atoms, 72 k-points, further k-points of its own for the field's response, spin-polarised): 3.9 min on 16 vCPUs (AMD EPYC).", "phono3py and FourPhonon, phonon Boltzmann transport with three-phonon scattering and randomly sampled four-phonon processes, after a fit of force constants to given forces (14 atoms, 630 three-phonon q-points): 4.3 min on 16 vCPUs (AMD EPYC).", "Together these used 29 vCPU-hours."]}}